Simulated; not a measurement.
{"formula": "Sc2Mg3Ru", "space_group": "P4/mmm", "property": "electric field gradients and quadrupole couplings", "method": {"name": "r²SCAN", "program": "dft", "known_error": "In our tests on 74 crystals, 83 quadrupole couplings of various elements lay typically 10% from the measured ones, and within 25% four times in five, though small ones can be far off."}, "notes": ["The gradients are for atoms at rest. Vzz is the tensor's principal value of largest size. A coupling is the size of eQVzz/h, for the isotope's tabulated quadrupole moment Q (Stone, IAEA, INDC(NDS)-0833, 2021). A site's number counts its element's sites in the structure's order."], "caution": "Some of these results are doubtful; see the notes after them.", "structure": {"cell": {"a": 3.235, "c": 12.012}, "sites": [["Sc", "2g", 0, 0, 0.373], ["Mg", "1a", 0, 0, 0], ["Mg", "2h", 0.5, 0.5, 0.1755], ["Ru", "1d", 0.5, 0.5, 0.5]], "relaxed_in": "r²SCAN", "starting_structure": "a calculated one, made by putting other elements into a structure from the Materials Project or the Crystallography Open Database and relaxing it with the learned potential PET-OMat"}, "values": {"sites": {"Sc": {"Vzz_1e21_V_per_m2": 1.27, "asymmetry": 0.0, "Vzz_axis": "along c (towards a neighbouring Sc)", "isotope": "45Sc", "quadrupole_coupling_size_MHz": 6.77, "highest_NQR_line_MHz": 1.45}, "Mg1": {"Vzz_1e21_V_per_m2": 0.26, "asymmetry": 0.0, "isotope": "25Mg", "quadrupole_coupling_size_MHz": 1.24, "highest_NQR_line_MHz": 0.372}, "Mg2": {"Vzz_1e21_V_per_m2": -0.02}, "Ru": {"Vzz_1e21_V_per_m2": 6.73, "asymmetry": 0.0, "isotope": "101Ru", "quadrupole_coupling_size_MHz": 74.9, "highest_NQR_line_MHz": 22.5}}}, "ground_state": {"method": "r²SCAN", "program": "dft", "energy_above_hull_meV_per_atom": 0, "magnetic_order": "none"}, "notes_on_the_results": {"notes": ["At Mg1, Mg2 and Ru, a coarser mesh of k-points may change the gradient by up to a quarter, or by 0.04 × 10²¹ V/m² where it is small.", "At Mg2 the asymmetry comes out as 0.00, and 25Mg's coupling and highest NQR line as 0.103 and 0.031 MHz. Only Vzz is given as a value, and it shows only that the gradient is near zero, since in a metal so small a one may be mostly the k-mesh's noise."]}, "run_times": {"this_property": ["r²SCAN single point with electric field gradients (6 atoms, 3,240 k-points): 11 s on 16 vCPUs (AMD EPYC).", "r²SCAN single point with electric field gradients (6 atoms, 1,536 k-points): 16 s on 4 vCPUs (AMD EPYC).", "Together these used 4.0 vCPU-minutes."]}}